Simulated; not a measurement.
{"step": "Si• + H₂ → Si–H + H", "site": "a dangling bond on Si, backed by two N and one O", "place": "3.5 Å into the amorphous Si₂N₂O from interface 1, Si(001) under Si₂N₂O", "stack": "Si₂N₂O on Si(001)", "series": ["a molecule that passivates one dangling bond and frees an H atom (at H178, a dangling bond on Si, backed by two N and one O) in a stack of Si₂N₂O on Si(001), by the molecule", "the step X• + H₂ → X–H + H (X is the site's own atom), at the dangling bonds in a stack of Si₂N₂O on Si(001)"], "model": "The clean cell has 244 atoms and is 11.5 × 11.5 Å in the plane. It repeats 18 Å of Si and 10 Å of amorphous Si₂N₂O, with no vacuum. In the plane the Si has r²SCAN's lattice constant (a = 5.444 Å). The film is one small, fully bonded network of about 2.9 g/cm³, which stands in for the glass. The channel's atoms with one, two and three bonds to O or N number 2, 6 and 1 at interface 1, and 2, 6 and 1 at interface 2. The cell is one of 48 networks that were annealed by switching bonds under a model of springs, with eight H atoms on chosen sorts of site. The learned potential PET-MAD relaxed the lowest, and r²SCAN chose among eight for a low energy, a clean gap, a small field in the channel and a usual density. The first choice broke bonds as it aged, and this is a later one. The cell was aged until 47 anneals and pushes with PET-MAD proposed nothing that r²SCAN put 0.01 eV lower. r²SCAN then relaxed its atoms and its period. A real interface has many local structures, and this is only one.", "method": "Plane-wave PAW DFT in our DFT code, with waves that fade out about a cutoff of 510 eV and end at 561, the one k-point (¼, ¼, ¼) and 0.01 eV of Gaussian smearing. A model of springs sketched routes for this step, with its possible partners and the sides from which they meet. A learned potential followed those, and proposed 2 routes. The meta-GGA r²SCAN took a single point at each one's top, and relaxed the ends of each, with all atoms free in a fixed lattice. It ran a climbing-image nudged elastic band of five inner images on 1 of them. The screened hybrid HSE06 then relaxed that route's ends and band again. The values in the double range-separated hybrid HISS and the long-range corrected hybrid LC-ωPBE are single points on HSE06's structures. The values in r²SCAN+rVV10 and the GGA RPBE are single points on r²SCAN's structures. The periodic images of each stage's fitted dipole are removed by this study's own model of layered dielectrics. Every functional's start, top and end were solved with a search for lower electronic states. This is one step at one site of one model, and another mechanism can be lower. The energies have no vibrations, tunnelling or temperature.", "known_errors": "Against 10 measured activation energies of H₂'s reaction with dangling bonds and of the H's loss, with zero-point terms, HSE06 was 0.35 eV off on average (16% of their size). That missed our marks, but beat predicting no change between like cases. The others' mean misses were: HISS 0.36 eV (17%), r²SCAN 0.39 eV (18%). At the Si and Ge of a channel, its barriers counted from H₂ in the gas were on average 0.33 eV too low (21%), and its energies to free an H atom 0.48 eV too high (18%). Some of the measured barriers count from H₂ dissolved in the oxide, which could move that first error by 0.1 eV (6%) either way. Those are all in Si, SiGe, SiC or SiO₂, and no other material's, passivant's or step's energy was checked. In 162 cases drawn at random, a wider search from another seed found a top over 0.1 eV lower in r²SCAN for 11, by up to 1.05 eV (65% of its barrier). In 124 cases, VASP's r²SCAN barrier on the same structures differed by 0.01 eV on average (0.9%). A site alone was relaxed once from the clean stack's structure, with no search for lower forms. ", "conventions": "The reaction energy is the end's less the start's. Each is this route's own local minimum, with the reactants or the products side by side, and their lowest form can lie well under it. Atoms keep their numbers in the clean stack, but for added ones and the site's own H, which follow those, and z runs across the layers. Each near atom is given in one periodic image, so a bond may cross the cell's edge. An IAO charge is an atom's charge in our DFT code's intrinsic atomic orbitals.", "bonds_in_HSE06": {"broken": ["H245–H246"], "formed": ["Si177–H245"]}, "barrier_eV": {"HSE06": 0.24, "HISS": 0.24, "LC-ωPBE": 0.25, "r²SCAN": 0.24, "r²SCAN+rVV10": 0.24, "RPBE": 0.31}, "reverse_barrier_eV": {"HSE06": 0.08, "HISS": 0.15, "LC-ωPBE": 0.18, "r²SCAN": 0.08, "r²SCAN+rVV10": 0.09, "RPBE": 0.01}, "reaction_energy_eV": {"HSE06": 0.15, "HISS": 0.09, "LC-ωPBE": 0.07, "r²SCAN": 0.16, "r²SCAN+rVV10": 0.15, "RPBE": 0.3}, "eV over the neutral dangling bond alone and H₂ in the gas": {"start": {"HSE06": 0.65, "HISS": 0.62, "LC-ωPBE": 0.66, "r²SCAN": 0.59, "r²SCAN+rVV10": 0.48, "RPBE": 0.94}, "top": {"HSE06": 0.89, "HISS": 0.86, "LC-ωPBE": 0.91, "r²SCAN": 0.83, "r²SCAN+rVV10": 0.72, "RPBE": 1.25}, "end": {"HSE06": 0.81, "HISS": 0.71, "LC-ωPBE": 0.73, "r²SCAN": 0.75, "r²SCAN+rVV10": 0.63, "RPBE": 1.25}}, "eV over the neutral passivated site alone and a free H atom": {"start": {"HSE06": 0.2, "HISS": 0.25, "LC-ωPBE": 0.28, "r²SCAN": 0.0, "r²SCAN+rVV10": -0.07, "RPBE": 0.22}, "top": {"HSE06": 0.44, "HISS": 0.49, "LC-ωPBE": 0.53, "r²SCAN": 0.24, "r²SCAN+rVV10": 0.17, "RPBE": 0.52}, "end": {"HSE06": 0.36, "HISS": 0.34, "LC-ωPBE": 0.34, "r²SCAN": 0.16, "r²SCAN+rVV10": 0.08, "RPBE": 0.52}}, "reaction_energy_between_the_separated_parts_eV": {"HSE06": 0.45, "HISS": 0.36, "LC-ωPBE": 0.39, "r²SCAN": 0.58, "r²SCAN+rVV10": 0.56, "RPBE": 0.73}, "agreement_of_the_functionals": {"spread_of_the_barrier": "0.07 eV, or 29% of HSE06's barrier", "all_give_the_reaction_energy_one_sign": true}, "paths": {"HSE06": {"distance_along_it_angstrom": [0.0, 0.13, 0.46, 0.76, 1.03, 1.43, 1.74], "uncorrected_energy_eV": [0.0, 0.0, 0.05, 0.14, 0.24, 0.17, 0.15], "lengths_angstrom": {"Si177–H245": [2.17, 2.11, 1.95, 1.75, 1.54, 1.46, 1.46], "H245–H246": [0.76, 0.76, 0.78, 0.84, 1.16, 1.69, 1.96]}}, "r²SCAN": {"distance_along_it_angstrom": [0.0, 0.24, 0.5, 0.76, 1.0, 1.36, 1.71], "uncorrected_energy_eV": [0.0, 0.01, 0.06, 0.15, 0.24, 0.18, 0.16], "lengths_angstrom": {"Si177–H245": [2.15, 2.05, 1.92, 1.73, 1.54, 1.47, 1.46], "H245–H246": [0.76, 0.77, 0.79, 0.86, 1.15, 1.63, 2.0]}}}, "hydrogen's_vibrations_in_r²SCAN": {"moving_atoms_with_all_others_held": ["H245", "H246"], "harmonic_modes_per_cm": {"start": [390, 438, 548, 619, 744, 4002], "top": ["905i", 440, 614, 800, 922, 1647], "end": [298, 479, 639, 776, 819, 2329], "H₂ in the gas": [4437]}, "zero_point_energy_to_add_eV": {"barrier": {"H": -0.144, "D": -0.102}, "top_over_H₂_in_the_gas": {"H": 0.0, "D": 0.0}, "reverse_barrier": {"H": -0.057, "D": -0.04}, "reaction_energy": {"H": -0.087, "D": -0.061}}}, "rates": {"about": "Estimates as (kT/h) exp(−barrier/kT), with any zero-point term above, and with no entropy or tunnelling. They are for atoms that already lie as at that end, so the supply of a reactant isn't in them. A barrier under 0.15 eV has none, nor has a path with no top between its ends, or an end that is held or that lies over a dip. The isotope ratio is from the harmonic partition functions of the modes above. An error of 0.1 eV is a factor of 18 at 125 °C, and of 6 at 400 °C.", "forward at 125 °C": {"log10_per_second": {"RPBE": 10.8}, "rate_over_that_with_D_for_every_moving_H": 4.4}, "forward at 400 °C": {"log10_per_second": {"RPBE": 11.9}, "rate_over_that_with_D_for_every_moving_H": 2.7}}, "electrons_in_HSE06": {"gap of Si, eV": 1.13, "start": {"iao_charges": {"H245": -0.01, "H246": 0.0, "Si177": 1.21}, "hirshfeld_spins": {"Si177": 0.55}, "localised orbitals over the valence edge of Si": [{"eV": -0.8, "spin": "up", "filling": 1.0, "largest_shares": {"Si177": 0.22, "H245": 0.07, "N145": 0.05, "H246": 0.05}}, {"eV": 2.1, "spin": "down", "filling": 0.0, "largest_shares": {"Si177": 0.29, "H245": 0.1, "H246": 0.06, "N136": 0.04}}]}, "top": {"iao_charges": {"H245": -0.09, "H246": -0.04, "Si177": 1.35}, "hirshfeld_spins": {"H246": 0.44, "Si177": 0.18, "H245": 0.08}, "localised orbitals over the valence edge of Si": [{"eV": -0.83, "spin": "up", "filling": 1.0, "largest_shares": {"H246": 0.28, "H245": 0.12, "Si177": 0.08, "N125": 0.05}}]}, "end": {"iao_charges": {"H245": -0.12, "H246": -0.02, "Si177": 1.35}, "hirshfeld_spins": {"H246": 0.62}}}, "ends_in_HSE06": {"start": [{"atom": "H245", "bonds_angstrom": {"H246": 0.755}}, {"atom": "H246", "bonds_angstrom": {"H245": 0.755}}, {"atom": "Si177", "bonds_angstrom": {"O224": 1.633, "N136": 1.749, "N145": 1.75}, "bond_angles_degrees": [101.0, 107.6, 108.5]}], "end": [{"atom": "H245", "bonds_angstrom": {"Si177": 1.458}}, {"atom": "H246", "bonds_angstrom": {}}, {"atom": "Si177", "bonds_angstrom": {"H245": 1.458, "O224": 1.628, "N136": 1.741, "N145": 1.743}, "bond_angles_degrees": [101.4, 108.0, 108.5, 110.7, 111.1, 116.0]}]}, "near_atoms_in_HSE06_angstrom": {"start": {"H246": [-0.39, -0.07, 0.09], "H245": [0.35, -0.11, -0.08], "H168": [-0.42, -1.9, 0.7], "O220": [-0.77, -1.35, -1.91], "N125": [-1.1, 2.06, 0.8], "Si204": [0.06, 1.61, 1.93], "O230": [1.47, 1.65, 1.16], "Si177": [1.99, -1.14, -1.05], "O241": [0.07, 0.13, 2.6], "O231": [-0.21, 2.06, -1.87], "N167": [-1.3, -2.4, 0.69], "N145": [1.59, -2.64, -0.24], "Si185": [-2.35, -1.01, -2.07], "Si212": [-2.7, 1.58, 1.29], "Si184": [0.18, -1.17, -3.22], "N143": [-2.96, -0.08, 1.72], "N136": [1.79, -1.4, -2.77], "O224": [3.61, -0.92, -0.95], "Si190": [2.39, -2.97, -3.23], "Si196": [4.39, -2.36, -1.13], "O239": [3.66, -3.25, -2.27]}, "top, those over 0.1 Å from the start": {"H246": [0.0, 0.0, 0.0], "H245": [1.04, -0.07, -0.5]}, "end, those over 0.1 Å from the start": {"H246": [-0.59, -0.01, 0.02], "H245": [1.26, 0.04, -0.62]}}, "run_times": ["r²SCAN relaxation in our DFT code (244 atoms): 43 s on 16 vCPUs (AMD EPYC).", "r²SCAN single point with a search for lower states in our DFT code, 5 runs (243 to 245 atoms): 87 to 178 s each on 16 vCPUs (AMD EPYC, Intel Xeon).", "sketches of the reaction's routes from a model of springs: 3 s on 2 vCPUs (AMD EPYC).", "searches for saddles and their ends with a learned potential, and not DFT (245 atoms): 52 s on one shared H100.", "r²SCAN single point in our DFT code, 2 runs (245 atoms): 63 to 88 s each on 16 vCPUs (AMD EPYC, Intel Xeon).", "r²SCAN relaxation of a reaction's end in our DFT code, 5 runs (243 to 245 atoms): 114 to 250 s each on 16 vCPUs (AMD EPYC, Intel Xeon).", "r²SCAN elastic band in our DFT code (245 atoms): 1,931 s on 16 vCPUs (Intel Xeon).", "HSE06 relaxation in our DFT code (244 atoms): 251 s on 16 vCPUs (AMD EPYC).", "HSE06 single point with a search for lower states in our DFT code, 4 runs (244 to 245 atoms): 364 to 2,420 s each on 32 vCPUs (AMD EPYC, Intel Xeon).", "HSE06 relaxation of a reaction's end in our DFT code, 2 runs (245 atoms): 544 to 995 s each on 16 vCPUs (AMD EPYC).", "HSE06 elastic band in our DFT code (245 atoms): 5,804 s on 32 vCPUs (Intel Xeon).", "HSE06 relaxation of a reaction's end in our DFT code (243 atoms): 20 s on one H100.", "HSE06 single point with a search for lower states in our DFT code (243 atoms): 37 s on one H100.", "HISS single point with a search for lower states in our DFT code, 2 runs (243 to 245 atoms): 43 to 44 s each on one H100.", "HISS single point with a search for lower states in our DFT code, 3 runs (244 to 245 atoms): 365 to 1,371 s each on 32 vCPUs (AMD EPYC, AMD EPYC 9755, Intel Xeon).", "RPBE single point with a search for lower states in our DFT code, 5 runs (243 to 245 atoms): 56 to 260 s each on 16 vCPUs (AMD EPYC, Intel Xeon).", "r²SCAN+rVV10 single point with a search for lower states in our DFT code, 5 runs (243 to 245 atoms): 101 to 236 s each on 16 vCPUs (AMD EPYC, Intel Xeon).", "LC-ωPBE single point with a search for lower states in our DFT code (245 atoms): 2,498 s on 32 vCPUs (AMD EPYC 9755).", "LC-ωPBE single point with a search for lower states in our DFT code (244 atoms): 57 s on one H200.", "LC-ωPBE single point with a search for lower states in our DFT code, 3 runs (243 to 245 atoms): 59 to 60 s each on one H100.", "r²SCAN displacements of hydrogen in our DFT code, 3 runs (245 atoms): 927 to 982 s each on 16 vCPUs (Intel Xeon)."]}